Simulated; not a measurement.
{"formula": "SrNiAu11", "space_group": "C2/m", "property": "Mössbauer parameters", "of": {"nucleus": "197Au"}, "method": {"name": "r²SCAN", "program": "dft", "known_error": "Those of linear gold(I) were 11 to 38% too small, and those of square-planar gold(III) up to 1.9 mm/s off, most of all where the measured one is near zero. These runs use the DFT code's usual PAW data, as the ground state did."}, "notes": ["The hyperfine field rests on the calculated magnetic order, leaves out its orbital and dipolar parts, which can be as large, and isn't given as a value. It has hardly been tested at this nucleus, and may be several times off.", "Spin–orbit coupling is left out, which can move the gradients at and beside Au. In our tests it moved some heavy elements' by next to nothing, and Bi's in Bi₂Se₃ by over half.", "The gradients are those of the magnetic state, whose order, uneven filling of the orbitals or slight distortion can give a site a gradient or an asymmetry that the structure's symmetry forbids.", "Where the asymmetry is near 1, the signs and Vzz's axis say little."], "caution": "The crystal's structure or ground state is in some doubt; see the notes after the results.", "values": {"sites": {"Au1": {"isomer_shift_mm_per_s": null, "quadrupole_splitting_mm_per_s": -2.23, "Vzz_1e21_V_per_m2": -18.6, "asymmetry": 0.9, "Vzz_axis": "at 39° to its shortest bond (to Au)", "contact_hyperfine_field_T": null}, "Au2": {"isomer_shift_mm_per_s": null, "quadrupole_splitting_mm_per_s": -2.31, "Vzz_1e21_V_per_m2": -19.4, "asymmetry": 0.88, "Vzz_axis": "at 39° to its shortest bond (to Au)", "contact_hyperfine_field_T": null}, "Au3": {"isomer_shift_mm_per_s": null, "quadrupole_splitting_mm_per_s": -2.39, "Vzz_1e21_V_per_m2": -22.1, "asymmetry": 0.35, "Vzz_axis": "at 34° to its shortest bond (to Ni)", "contact_hyperfine_field_T": null}, "Au4": {"isomer_shift_mm_per_s": null, "quadrupole_splitting_mm_per_s": -1.42, "Vzz_1e21_V_per_m2": -12.0, "asymmetry": 0.85, "Vzz_axis": "at 46° to its shortest bond (to Ni)", "contact_hyperfine_field_T": null}}}, "structure": {"cell": {"a": 5.6, "b": 13.21, "c": 7.153, "beta": 112.8}, "sites": [["Sr", "2a", 0, 0, 0], ["Ni", "2d", 0, 0.5, 0.5], ["Au", "2c", 0, 0, 0.5], ["Au", "4e", 0.25, 0.25, 0], ["Au", "8j", 0.1005, 0.3937, 0.2209], ["Au", "8j", 0.2012, 0.1685, 0.3569]], "relaxed_in": "r²SCAN", "starting_structure": "a calculated one from the Alexandria database"}, "ground_state": {"method": "r²SCAN", "program": "dft", "energy_above_hull_meV_per_atom": 24, "magnetic_order": "antiferromagnetic"}, "notes_on_the_results": {"notes": ["The parameters are for atoms at rest. Velocities are for the γ ray of 77.3 keV. The splitting has the sign of eQVzz, for the ground level's tabulated quadrupole moment Q of +547 mb (Stone, IAEA, INDC(NDS)-0833, 2021). A site's number counts its element's sites in the structure's order.", "At Au1 the isomer shift comes out as +0.73 mm/s.", "At Au1 the calculation gives a contact hyperfine field of size 6.7 T.", "At Au2 the isomer shift comes out as +0.47 mm/s.", "At Au2 the calculation gives a contact hyperfine field of zero.", "At Au3 the isomer shift comes out as +1.01 mm/s.", "At Au3 the calculation gives a contact hyperfine field of size 7.1 T.", "At Au4 the isomer shift comes out as +0.70 mm/s.", "At Au4 the calculation gives a contact hyperfine field of size 8.9 T.", "By Löwdin's projections in the DFT code, Au1's d orbitals hold 9.72 electrons, and dxy + dx²−y² − (dxz + dyz)/2 − dz² is +0.03, with z along the axis of Vzz; Au2's d orbitals hold 9.73 electrons, and dxy + dx²−y² − (dxz + dyz)/2 − dz² is +0.03, with z along the axis of Vzz; Au3's d orbitals hold 9.74 electrons, and dxy + dx²−y² − (dxz + dyz)/2 − dz² is +0.04, with z along the axis of Vzz. These counts move charge from anions to cations, so they compare only between sites with like neighbours, and to about 0.03 electron. A positive imbalance makes Vzz more positive, but uneven p orbitals, which aren't counted, often outweigh it.", "The isomer shift is against a source in Pt, from the density at the nucleus by a straight line that is fitted to the measured shifts of 12 sites. It misses those by nearly a fifth of their range, so the shift isn't given as a value.", "The remaining notes are on the crystal's structure and ground state.", "DFT often gives a metal weak moments that the real one lacks, so this one's may not be real."]}, "run_times": {"this_property": ["r²SCAN single point with electric field gradients (26 atoms, 192 k-points, spin-polarised): 3.6 min on 16 vCPUs (Intel Xeon).", "r²SCAN single point with electric field gradients on a coarser k-mesh as a check (26 atoms, 128 k-points, spin-polarised): 9.6 min on 16 vCPUs (Intel Xeon).", "r²SCAN single point (26 atoms, 192 k-points, spin-polarised): 8.4 min on 16 vCPUs (Intel Xeon).", "Together these used 5.8 vCPU-hours."]}}